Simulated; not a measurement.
{"formula": "Ba3GeO5", "space_group": "I4/mcm", "property": "surface energy and band edges", "of": {"face": "(1 0 0)", "termination": "Ba, with 2 O at 1.34 Å beneath it as cut"}, "method": {"name": "r²SCAN on a slab, with HSE06 for the band edges that are marked so", "program": "dft", "known_error": "In our tests on ten faces, ionisation energies were on average 0.4 eV off in HSE06 and 0.8 in r²SCAN, and up to 1.1 and 1.7 too low (MgO), and seven faces' affinities 0.3 and 0.4 eV off on average, and up to 0.9 and 1.2; the surface energy is untested."}, "notes": ["The cut isn't flat, but goes round some atoms.", "The cut breaks 32.9 Ba–O (2.68 to 3.05 Å) bonds per nm², for the two new faces together.", "The slab is bare and stoichiometric. A learned potential (PET-OMat) chose its cut and starting positions, from which r²SCAN relaxed it, with its middle held. A reconstruction may have been missed.", "The remaining notes are on the crystal's structure and ground state.", "The gap in r²SCAN is typically 20 to 30% too narrow, by our tests."], "structure": {"cell": {"a": 7.319, "c": 11.636}, "sites": [["Ba", "4a", 0, 0, 0.25], ["Ba", "8h", 0.1818, 0.6818, 0], ["Ge", "4b", 0, 0.5, 0.25], ["O", "4c", 0, 0, 0], ["O", "16l", 0.1348, 0.6348, 0.3424]], "relaxed_in": "r²SCAN", "starting_structure": "a calculated one from the Materials Project", "slab": {"atoms": 90, "thickness_A": 18.3, "surface_cell": {"a": 7.32, "b": 11.64, "gamma": 90.0}}}, "values": {"surface_energy_J_per_m2": 0.77, "ionisation_energy_eV": 2.02, "electron_affinity_eV": -1.62, "ionisation_energy_hse06_eV": 2.61, "electron_affinity_hse06_eV": -1.94, "tensile_surface_stress_averaged_over_directions_N_per_m": 0.4, "outer_atoms_move_out_from_slab_middle_A": {"Ba": -0.35}}, "ground_state": {"method": "r²SCAN", "program": "dft", "energy_above_hull_meV_per_atom": 0, "magnetic_order": "none"}, "notes_on_the_results": {"notes": ["The slab's lowest empty level lies 2.0 eV below the crystal's conduction band. It isn't counted as a state of the face, since it is bound by under 0.7 eV, if at all, and so probably spreads into the vacuum.", "Another cut of this face gives 0.8 J/m²."]}, "run_times": {"this_property": ["The learned potential PET-OMat, first guess at the structure, which DFT may not use (18 atoms): 12 s on 4 vCPUs (AMD EPYC).", "The learned potential PET-OMat, screening and relaxations of candidate slabs, 3 runs (at most 128 atoms): from 4.1 min (1 face) to 11 min (12 faces) on 16 vCPUs (AMD EPYC), summing to 20 min.", "r²SCAN relaxation in a fixed cell, 2 runs (54 atoms, 6 k-points, cell with vacuum): 79 s (7 steps) and 80 s (5 steps) on 4 vCPUs.", "r²SCAN relaxation in a fixed cell, 6 runs (6 k-points, cell with vacuum): from 20 s (54 atoms, 6 steps) to 1.9 min (108 atoms, 9 steps) on 16 vCPUs (AMD EPYC), summing to 6.7 min.", "r²SCAN single point, 10 runs: from 7 s (36 atoms, 24 k-points) to 54 s (108 atoms, 6 k-points, cell with vacuum) on 16 vCPUs (AMD EPYC), summing to 4.7 min.", "r²SCAN single point, 5 runs: from 15 s (18 atoms, 42 k-points) to 47 s (54 atoms, 6 k-points, cell with vacuum) on 4 vCPUs, summing to 2.6 min.", "r²SCAN single point with band energies, 4 runs (6 k-points, cell with vacuum): from 87 s (90 atoms, bands at 14 k-points) to 2.3 min (108 atoms, bands at 17 k-points) on 16 vCPUs (AMD EPYC), summing to 7.2 min.", "r²SCAN single point with band energies, 2 runs (18 atoms, bands at 1 k-point): 6 s (16 k-points) and 7 s (3×3×3 k-mesh) on 4 vCPUs (AMD EPYC).", "HSE06 single point with band energies (18 atoms, 16 k-points, bands at 1 k-point): 14 s on 16 vCPUs (Intel Xeon).", "HSE06 single point, 3 runs (54 atoms, 4 k-points, cell with vacuum): 27 to 43 min each on 16 vCPUs (AMD EPYC), summing to 1.8 h.", "HSE06 single point (72 atoms, 2 k-points, cell with vacuum): 13 min on 32 vCPUs (AMD EPYC).", "Together these used 46 vCPU-hours.", "These runs were for 4 cuts of its faces together."]}}